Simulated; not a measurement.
{"formula": "ZrS2", "space_group": "P-3m1", "property": "relaxed structure and ground state", "method": {"name": "optB86b-vdW", "program": "VASP 6.6.1", "in_general": "The crystal is relaxed with density functional theory in VASP, a plane-wave PAW code, using optB86b-vdW, a nonlocal van der Waals functional, with spin. DFT starts from a learned potential's guess (PET-MAD or PET-OMat) where that lies near the starting structure, and from the starting structure too where the guess goes far. A few collinear magnetic orders are tried wherever a moment survives, and the relaxation keeps the starting symmetry unless such an order lowers it. All this is at 0 K, for perfectly ordered crystals, without zero-point energy, spin–orbit coupling or a Hubbard U. VASP gives the energies, forces and stresses, and our own optimiser moves the atoms and the cell, with the stress corrected for the finite cutoff."}, "structure": {"cell": {"a": 3.653, "c": 5.829}, "sites": [["Zr", "1a", 0, 0, 0], ["S", "2d", "1/3", "2/3", 0.2504]], "relaxed_in": "optB86b-vdW", "starting_structure": "a calculated one from the Materials Project", "before_relaxation": {"space_group": "P-3m1", "cell": {"a": 3.691, "c": 6.041}, "sites": [["Zr", "1a", 0, 0, 0], ["S", "2d", "1/3", "2/3", 0.2379]]}}, "values": {"volume_Å3_per_atom": 22.46, "density_g_per_cm3": 3.83, "formation_energy_eV_per_atom": -1.639, "band_gap_eV": 0.77, "least_direct_gap_eV": 1.48, "magnetic_order": "none"}, "notes_on_the_results": {"notes": ["Relaxed ZrS₂: space group P-3m1, 3 atoms in the primitive cell, 22.46 Å³ per atom, 3.83 g/cm³", "Neighbours: Zr has 6 S at 2.57 Å [ZrS₆ octahedron]. S has 3 Zr at 2.57 Å. The shortest Zr–Zr distance is 3.65 Å.", "The strongest bonds, judged by their lengths, form layers, and the shortest contact between those is S–S at 3.59 Å.", "Formation energy: −1.639 eV per atom, from hcp Zr (space group P6_3/mmc) and orthorhombic S₈ (space group Fddd).", "Magnetism: no moments survive from a start with parallel spins.", "Band gap (optB86b-vdW): 0.77 eV, indirect, from a point near k = (0.06, 0, 0) to L. The least direct gap is 1.48 eV, at Γ. Here k is in the reciprocal axes of the conventional cell."]}, "run_times": {"this_calculation": ["VASP, optB86b-vdW single point, 2 runs (3 atoms): 33 s (384 k-points) and 57 s (75 k-points, spin-polarised, light settings) on 16 vCPUs (AMD EPYC).", "The learned potential PET-OMat, finite-difference Hessian to precondition DFT's relaxation, 3 runs (3 atoms): 9 to 13 s each on 4 vCPUs (AMD EPYC), summing to 31 s.", "VASP, optB86b-vdW relaxation, 3 runs (3 atoms): from 49 s (196 k-points, 3 steps) to 68 s (75 k-points, 6 steps) on 16 vCPUs (AMD EPYC), summing to 3.0 min.", "VASP, optB86b-vdW single point with band energies (3 atoms, 320 k-points, bands at 294 k-points): 45 s on 16 vCPUs (AMD EPYC).", "Together these used 85 vCPU-minutes."]}}